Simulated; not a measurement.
{"formula": "ScZr14Ti", "space_group": "Amm2", "property": "electric field gradients and quadrupole couplings", "method": {"name": "r²SCAN", "program": "dft", "known_error": "In our tests on 74 crystals, none a known magnet or with a U, 83 quadrupole couplings lay typically 10% from the measured ones, but small ones can be far off, and in four salts with nearly degenerate d orbitals Fe's Mössbauer splittings were mostly 1.6 to 3 times too large."}, "notes": ["The gradients are for atoms at rest. Vzz is the tensor's principal value of largest size. A coupling is the size of eQVzz/h, for the isotope's tabulated quadrupole moment Q (Stone, IAEA, INDC(NDS)-0833, 2021). A site's number counts its element's sites in the structure's order.", "The gradients are those of the magnetic state, whose order, uneven filling of the orbitals or slight distortion can give a site a gradient or an asymmetry that the structure's symmetry forbids. Where it makes a site's atoms differ, the largest is given. An NQR line leaves out the hyperfine field of that order, which would split it.", "The remaining notes are on the crystal's structure and ground state.", "r²SCAN can give a metal moments that are too large, or that the real one lacks, and can choose the wrong order."], "structure": {"cell": {"a": 9.804, "b": 7.678, "c": 9.811}, "sites": [["Sc", "2a", 0, 0, 0], ["Zr", "2b", 0.5, 0, 0.0147], ["Zr", "2b", 0.5, 0, 0.5739], ["Zr", "4c", 0.2343, 0, 0.2304], ["Zr", "4c", 0.2658, 0, 0.7835], ["Zr", "4d", 0, 0.2122, 0.7234], ["Zr", "4e", 0.5, 0.2081, 0.2903], ["Zr", "8f", 0.2451, 0.2121, 0.5073], ["Ti", "2a", 0, 0, 0.4409]], "relaxed_in": "r²SCAN", "starting_structure": "a calculated one from the Alexandria database"}, "values": {"sites": {"Sc": {"Vzz_1e21_V_per_m2": -0.51, "asymmetry": 0.41, "Vzz_axis": "along a", "isotope": "45Sc", "quadrupole_coupling_size_MHz": 2.69, "highest_NQR_line_MHz": 0.567}, "Zr1": {"Vzz_1e21_V_per_m2": 3.13, "asymmetry": 0.2, "isotope": "91Zr", "quadrupole_coupling_size_MHz": 13.3, "highest_NQR_line_MHz": 3.97}, "Zr2": {"Vzz_1e21_V_per_m2": -0.98, "asymmetry": 0.55, "isotope": "91Zr", "quadrupole_coupling_size_MHz": 4.19, "highest_NQR_line_MHz": 1.19}, "Zr3": {"Vzz_1e21_V_per_m2": 1.99, "asymmetry": 0.22, "isotope": "91Zr", "quadrupole_coupling_size_MHz": 8.45, "highest_NQR_line_MHz": 2.51}, "Zr4": {"Vzz_1e21_V_per_m2": 2.89, "asymmetry": 0.75, "isotope": "91Zr", "quadrupole_coupling_size_MHz": 12.3, "highest_NQR_line_MHz": 3.39}, "Zr5": {"Vzz_1e21_V_per_m2": -0.45, "asymmetry": 0.24, "isotope": "91Zr", "quadrupole_coupling_size_MHz": 1.9, "highest_NQR_line_MHz": 0.564}, "Zr6": {"Vzz_1e21_V_per_m2": 2.4, "asymmetry": 0.59, "isotope": "91Zr", "quadrupole_coupling_size_MHz": 10.2, "highest_NQR_line_MHz": 2.89}, "Zr7": {"Vzz_1e21_V_per_m2": -4.28, "asymmetry": 0.49, "isotope": "91Zr", "quadrupole_coupling_size_MHz": 18.2, "highest_NQR_line_MHz": 5.23}, "Ti": {"Vzz_1e21_V_per_m2": -0.81, "asymmetry": 0.36, "isotope": "49Ti", "quadrupole_coupling_size_MHz": 4.84, "highest_NQR_line_MHz": 1.02}}}, "ground_state": {"method": "r²SCAN", "program": "dft", "energy_above_hull_meV_per_atom": 76, "magnetic_order": "ferromagnetic"}, "notes_on_the_results": {"notes": ["At Zr1, Zr2, Zr3, Zr4, Zr5, Zr6, Zr7 and Ti, a coarser mesh of k-points may change the gradient by up to a quarter, or by 0.04 × 10²¹ V/m² where it is small."]}, "run_times": {"this_property": ["r²SCAN single point with electric field gradients, 2 runs (16 atoms, spin-polarised): 1.9 min (500 k-points) and 2.2 min (240 k-points) on 16 vCPUs."]}}